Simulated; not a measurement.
{"formula": "Zr2Pd4Cu3", "space_group": "C2/m", "property": "relaxed structure and formation energy", "method": {"name": "r²SCAN", "program": "dft", "known_error": "On alloys and other crystals with few anions or none in our tests, it missed measured formation enthalpies by 0.05 eV per atom and volumes by 1.5% on average. Its competing phases and elements may have used any of our builds. Put on one zero, their energies agreed within 0.13 meV per atom in nine of ten, but about one magnetic run in fifty ended in another state."}, "notes": ["A learned potential took the relaxation's first steps, and DFT finished it. No distortion of lower symmetry was looked for, except any that an order of spins or orbitals brings, so the crystal may be unstable against one.", "The hull is built from a list of measured and predicted phases of these elements, in the same method. Most of those were relaxed by a learned potential and then loosely by DFT, which in a few left the potential's cell as it was.", "In our tests the cohesive energies of 22 transition metals missed by 0.4 eV per atom on average, and a compound carries its elements' errors in proportion.", "The states at the Fermi level are averaged over about 0.1 eV.", "A label such as Pd1 counts that element's sites, in the structure's order.", "The formation energy is relative to ω-Zr (lower in r²SCAN than its usual form), fcc Pd (ferromagnetic in r²SCAN, unlike the real metal; the moments lower that metal by about 10 meV per Pd atom) and fcc Cu.", "Our list of phases has no other structure of this formula, so none was compared."], "structure": {"cell": {"a": 8.735, "b": 3.959, "c": 8.295, "beta": 108.37}, "sites": [["Zr", "4i", 0.3235, 0, 0.7705], ["Pd", "4i", 0.0169, 0, 0.3396], ["Pd", "4i", 0.3396, 0, 0.1109], ["Cu", "2a", 0, 0, 0], ["Cu", "4i", 0.3457, 0, 0.4485]], "relaxed_in": "r²SCAN", "before_relaxation": {"source": "a calculated one from the Alexandria database", "space_group": "C2/m", "cell": {"a": 8.852, "b": 3.977, "c": 8.413, "beta": 108.43}, "sites": [["Zr", "4i", 0.3245, 0, 0.7715], ["Pd", "4i", 0.0155, 0, 0.3395], ["Pd", "4i", 0.3394, 0, 0.1108], ["Cu", "2a", 0, 0, 0], ["Cu", "4i", 0.3441, 0, 0.4486]]}}, "values": {"formation_energy_eV_per_atom": -0.507, "energy_above_hull_meV_per_atom": 79, "cohesive_energy_eV_per_atom": 4.89, "band_gap_eV": 0.0, "states_at_fermi_level_per_eV_per_atom": 0.46, "unenhanced_sommerfeld_coefficient_mJ_per_K2_per_mol_of_atoms": 1.08, "density_g_per_cm3": 9.75, "volume_Å3_per_atom": 15.12, "magnetic_order": "none", "dimensions_of_bonding": 3, "is_polar": false, "nearest_neighbours_Å": {"Cu–Cu": 2.56, "Pd–Cu": 2.67, "Zr–Cu": 2.74}, "neighbours": {"Zr": "5 Cu (1 at 2.74, 2 at 2.78 and 2 at 2.84 Å) and 7 Pd at 2.74 to 2.82 Å [cuboctahedron]", "Pd1": "6 Cu at 2.67 to 2.80 Å, 3 Zr (2 at 2.74 and 1 at 2.82 Å) and 3 Pd (1 at 2.77 and 2 at 2.84 Å) [cuboctahedron]", "Pd2": "4 Cu (2 at 2.75, 1 at 2.78 and 1 at 2.82 Å), 4 Zr (1 at 2.78 and 3 at 2.79 Å) and 4 Pd (2 at 2.82 and 2 at 2.84 Å) [cuboctahedron]", "Cu1": "8 Pd (4 at 2.75, 2 at 2.77 and 2 at 2.82 Å) and 4 Zr at 2.84 Å [cuboctahedron]", "Cu2": "3 Cu (1 at 2.56 and 2 at 2.89 Å), 6 Pd at 2.67 to 2.80 Å and 3 Zr (1 at 2.74 and 2 at 2.78 Å) [cuboctahedron]"}, "shortest_distances_of_other_pairs_Å": {"Zr–Zr": 3.96}, "lowest_mixture_of_other_formulas": [{"formula": "ZrPdCu4", "space_group": "F-43m", "share_of_atoms": 0.5, "formation_energy_eV_per_atom": -0.342, "structure_is_from": "OQMD"}, {"formula": "ZrPd3", "space_group": "P6_3/mmc", "share_of_atoms": 0.414, "formation_energy_eV_per_atom": -0.847, "structure_is_from": "the Materials Project"}, {"formula": "Zr7Pd10", "space_group": "Cmce", "share_of_atoms": 0.086, "formation_energy_eV_per_atom": -0.75, "structure_is_by_analogy": true}], "energy_above_that_mixture_meV_per_atom": 79}, "notes_on_the_results": {"notes": ["No lower state came from starting with parallel or opposed spins."]}, "run_times": {"relaxation_and_ground_state": ["The learned potential PET-MAD, first guess at the structure, which DFT may not use (9 atoms): 13 s on 4 vCPUs (AMD EPYC).", "r²SCAN single point, 7 runs (9 atoms): from 14 s (240 k-points, light settings) to 59 s (240 k-points, spin-polarised, light settings) on 4 vCPUs (Intel Xeon), summing to 3.2 min.", "r²SCAN single point, 5 runs: from 14 s (9 atoms, 675 k-points) to 84 s (18 atoms, 160 k-points, spin-polarised, light settings) on 16 vCPUs (Intel Xeon), summing to 2.8 min.", "r²SCAN relaxation (9 atoms, 288 k-points, 6 steps): 15 s on 16 vCPUs (Intel Xeon).", "r²SCAN single point with band energies (9 atoms, 320 k-points, bands at 432 k-points): 25 s on 16 vCPUs (Intel Xeon).", "Together these used 69 vCPU-minutes."]}}